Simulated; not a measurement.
{"formula": "LaAg2Zn3", "space_group": "P6/mmm", "property": "electric field gradients and quadrupole couplings", "method": {"name": "r²SCAN", "program": "dft", "known_error": "In our tests on 74 crystals, 83 quadrupole couplings of various elements lay typically 10% from the measured ones, and within 25% four times in five, though small ones can be far off."}, "notes": ["The gradients are for atoms at rest. Vzz is the tensor's principal value of largest size. A coupling is the size of eQVzz/h, for the isotope's tabulated quadrupole moment Q (Stone, IAEA, INDC(NDS)-0833, 2021)."], "caution": "Some of these results are doubtful; see the notes after them.", "values": {"sites": {"La": {"Vzz_1e21_V_per_m2": 4.18, "asymmetry": 0.0, "Vzz_axis": "along c", "isotope": "139La", "quadrupole_coupling_size_MHz": 20.8, "highest_NQR_line_MHz": 4.46}, "Ag": {"Vzz_1e21_V_per_m2": -7.6, "asymmetry": 0.0}, "Zn": {"Vzz_1e21_V_per_m2": -2.94, "asymmetry": 0.21, "isotope": "67Zn", "quadrupole_coupling_size_MHz": 8.68, "highest_NQR_line_MHz": 2.58}}}, "structure": {"cell": {"a": 5.455, "c": 4.467}, "sites": [["La", "1a", 0, 0, 0], ["Ag", "2c", "1/3", "2/3", 0], ["Zn", "3g", 0.5, 0, 0.5]], "relaxed_in": "r²SCAN", "starting_structure": "a calculated one, made by putting other elements into a structure from the Materials Project or the Crystallography Open Database and relaxing it with the learned potential PET-OMat"}, "ground_state": {"method": "r²SCAN", "program": "dft", "energy_above_hull_meV_per_atom": 0, "magnetic_order": "none"}, "notes_on_the_results": {"notes": ["At Ag and Zn, a coarser mesh of k-points may change the gradient by up to a quarter, or by 0.04 × 10²¹ V/m² where it is small."]}, "run_times": {"this_property": ["r²SCAN single point with electric field gradients, 2 runs (6 atoms): 20 s (2,016 k-points) and 28 s (4,050 k-points) on 4 vCPUs (AMD EPYC)."]}}